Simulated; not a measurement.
{"formula": "PdPtCl6", "space_group": "C2/m", "property": "electric field gradients and quadrupole couplings", "method": {"name": "r²SCAN+rVV10", "program": "dft", "known_error": "In our tests on 74 crystals, 83 quadrupole couplings of various elements lay typically 10% from the measured ones, and within 25% four times in five, though small ones can be far off."}, "notes": ["The gradients are for atoms at rest. Vzz is the tensor's principal value of largest size. A coupling is the size of eQVzz/h, for the isotope's tabulated quadrupole moment Q (Stone, IAEA, INDC(NDS)-0833, 2021). A site's number counts its element's sites in the structure's order.", "Spin–orbit coupling is left out, which can move the gradients at and beside Pt. In our tests it moved some heavy elements' by next to nothing, and Bi's in Bi₂Se₃ by over half."], "caution": "Some of these results are doubtful; see the notes after them.", "values": {"sites": {"Pd": {"Vzz_1e21_V_per_m2": null}, "Pt": {"Vzz_1e21_V_per_m2": null}, "Cl1": {"Vzz_1e21_V_per_m2": 31.2, "asymmetry": 0.15, "Vzz_axis": "towards a neighbouring Pt", "isotope": "35Cl", "quadrupole_coupling_size_MHz": 61.7, "highest_NQR_line_MHz": 30.9}, "Cl2": {"Vzz_1e21_V_per_m2": -25.0, "asymmetry": 0.49, "Vzz_axis": "at 90° to its shortest bond (to Pd)", "isotope": "35Cl", "quadrupole_coupling_size_MHz": 49.3, "highest_NQR_line_MHz": 25.6}}}, "structure": {"cell": {"a": 6.263, "b": 9.95, "c": 6.884, "beta": 123.27}, "sites": [["Pd", "2a", 0, 0, 0], ["Pt", "2c", 0, 0, 0.5], ["Cl", "4i", 0.4484, 0, 0.7251], ["Cl", "8j", 0.0018, 0.1588, 0.2494]], "relaxed_in": "r²SCAN+rVV10", "starting_structure": "a calculated one from the Alexandria database"}, "ground_state": {"method": "r²SCAN+rVV10", "program": "dft", "energy_above_hull_meV_per_atom": 30, "magnetic_order": "none"}, "notes_on_the_results": {"notes": ["In 10²¹ V/m², Vzz comes out as −26.6 (asymmetry 0.10) at Pd and −25.7 (asymmetry 0.16) at Pt. That isn't given as a value, since it's what is left of large parts that cancel, on which our codes have disagreed.", "By Löwdin's projections, Cl1's p orbital along the axis of Vzz holds 1.49 electrons, and the two across it 1.97 each on average; Cl2's p orbital along the axis of Vzz holds 1.99 electrons, and the two across it 1.61 each on average. These counts move charge from anions to cations, so they compare only between sites with like neighbours, and to about 0.03 electron. In our tests such counts followed large changes of a gradient, but not always those of about 10%.", "The remaining notes are on the crystal's structure and ground state.", "The crystal's relaxation moved far from the starting structure.", "The crystal lies 30 meV per atom above another structure of this formula, one from our own calculations in space group C2/c.", "In our tests on compounds of Rh, Ir, Pd, Pt or Au with oxygen or a halogen, so narrow a gap in r²SCAN+rVV10 was typically 45 to 65% narrower than HSE06's, which may itself be too wide."]}, "run_times": {"this_property": ["r²SCAN+rVV10 single point with electric field gradients (8 atoms, 216 k-points): 25 s on 4 vCPUs (Intel Xeon).", "r²SCAN+rVV10 single point (8 atoms, 216 k-points): 34 s on 4 vCPUs (Intel Xeon).", "Together these used 3.9 vCPU-minutes."]}}